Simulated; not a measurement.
{"molecule": "MnO2Cl", "what": "How chlorodioxomanganese ionises, takes up an electron and breaks into ions, in the gas", "formula": "ClMnO2", "about": "Each species is calculated as one molecule in vacuum, in its lowest form found. Molecules are chosen to fill series, and some have never been made.", "series": ["The ions of MO2Cl, in the gas", "The ions of MnOₙCl, in the gas", "Ions by the loss of O from MO2Cl, in the gas", "Ions by the loss of O from MnOₙCl, in the gas", "Ions by the loss of Cl from MO2Cl, in the gas", "Ions by the loss of Cl from MnOₙCl, in the gas"], "method": {"program": "PySCF 2.15.1, with density fitting. Our own code converges most of its orbitals, by direct minimisation, moves the atoms, and does some of its sums in a faster order.", "structures": "Relaxed in ωB97X-D3(BJ) and def2-TZVP (def2-SVP on C and H past 12 atoms), with core potentials beyond Kr, and with diffuse s and p functions for an anion. Differences of its forces gave the harmonic vibrations. Hirshfeld's charges and spins rest on spherical, spin-restricted Hartree–Fock atoms in their ground configurations, with fractional fillings.", "search": "A neutral's shapes, conformers and spins were searched with the learned potential OrbMol-v2, and then with DFT. Each ion was relaxed in its likely spins, first in def2-SVP, from the neutral's structure, from forms that the potential proposed and, with up to 8 atoms, from stretched and bent ones. It's the lowest form that any start reached, even if its bonds changed. Other isomers weren't searched for, and may lie lower. For MnO2Cl⁺, a low form with other bonds that the search had passed over was then tried in ωB97M-V. Whatever its spin, such a further form is given only if, with the shared terms, it's over 0.05 eV below the first in ωB97M-V, and below it in another functional too.", "energies": "Differences of single points on those structures, with all electrons and scalar relativity (X2C), in x2c-TZVPPall with diffuse s, p and d functions (on H, x2c-TZVPall with a diffuse s). Each electronic state is the lowest found in ωB97X-D3(BJ), and the other methods start from it. Open shells are unrestricted, and so is a singlet where that was found to lower it. The main method is ωB97M-V, whose VV10 term is added after convergence, and B2GP-PLYP is a double hybrid. Each species has the spin that is lowest in ωB97M-V, unless all three other functionals put another lower. PBE0, and r²SCAN more so, tend to spread a hole or an extra electron too widely, which makes such ions too stable. An anion counts only if it holds its electron, in ωB97M-V and at its own structure, since the energy of one that doesn't depends on the basis.", "CCSD(T)": "On BHandHLYP's determinant of the same state, in x2c-QZVPPall with diffuse s to f functions (on H, x2c-TZVPPall with diffuse s and p). The empty orbitals are cut to the natural ones with fillings over about 10⁻⁴, and MP2 adds the rest. The valence is correlated, with the outer core of groups 1 to 12 and the filled d shell of groups 13 and 14. It isn't extrapolated to a complete basis.", "shared_terms": "Every method's value includes the same spin–orbit shift, from two-component X2C with Boettger's screening, in a split-valence basis, with 30% exact and 70% non-collinear Slater exchange, whose spin part is scaled where a transition metal's spin would otherwise change. In tests that scaling itself lowered a state by up to 0.14 eV (2% of an ionisation energy), and which states had it isn't recorded. The shift can also miss much of a degenerate level's lowering, which matters most in small radicals of heavy metals. Adiabatic values and thresholds are for 0 K, with the same unscaled zero-point energies. Vertical ones have none. An affinity is positive where the anion lies below the neutral."}, "checks_against_measurements": ["On 24 measured vertical ionisation energies of transition metals' compounds (d⁰ and d¹⁰ halides and oxides, metallocenes and two carbonyls), ωB97M-V is off by a mean of 0.22 eV (2.3%), which passes the limit of 5% that was set beforehand, as do its trends. It had no case like this one, so this counts as unchecked.", "On 23 measured adiabatic ionisation energies of transition metals' compounds (small oxides, carbonyls, Cp compounds and three monofluorides), ωB97M-V is off by a mean of 0.22 eV (2.9%), which passes the limit of 5% that was set beforehand, as do its trends. It had no case like this one, so this counts as unchecked.", "On 36 measured adiabatic electron affinities of transition metals' compounds (mostly oxides and carbonyls, with only two halides), ωB97M-V is off by a mean of 0.20 eV (9.8%), which passes the limit of 12% that was set beforehand, as do its trends. It had no case like this one, so this counts as unchecked.", "On 14 measured vertical detachment energies (two thirds of them of metal halides' closed-shell anions), ωB97M-V is off by a mean of 0.13 eV (2.7%), but that is too few to judge. It gave no value for 1 more. Its mean signed error is -2.0%, and its largest is 0.22 eV. Its differences between related molecules are 17% off, and 5 of the 5 that are clearly not zero have the right sign. The other methods' mean errors are PBE0-D3(BJ) 11.1% on 14, r²SCAN-D4 15.0% on 14, B2GP-PLYP-D3(BJ) 5.4% on 14, CCSD(T) 1.2% on 14.", "On 16 measured thresholds of dissociative ionisation (of halomethanes, three hydrides and three carbonyls), ωB97M-V is off by a mean of 0.25 eV (2.1%), which passes the limit of 3% that was set beforehand, as do its trends. It had no case like this one, so this counts as unchecked.", "Vertical affinities and the other thresholds have no check of their own."], "check_of_the_search": "120 of these molecules, of up to 25 atoms, were drawn at random and calculated again from other starts, with twice the search. Of 63 main-group ones, 59 kept their ionisation energies and adiabatic affinity within 0.05 eV (about 0.5% of an ionisation energy), and in 1 a value changed by over 0.2 eV or only one search found the ion. Of 57 with a transition metal, 54 kept their ionisation energies and adiabatic affinity within 0.05 eV (about 0.5% of an ionisation energy), and in none a value changed by over 0.2 eV or only one search found the ion.", "check_in_a_second_code": "Psi4 1.11 repeated ωB97M-V's single points for 56 small molecules drawn at random, from its own first guess and with no search for the electronic state. Of 99 adiabatic ionisation energies and affinities, 88 agree within 0.02 eV (about 0.2% of an ionisation energy, or 1% of an affinity), and 9 differ by over 0.1 eV. In 8 of those Psi4's total energies are the higher, as they would be if it stopped in a higher state. The median difference is 0.3 meV. ", "doubts": ["Some of these results are doubtful; see the notes after them."], "ionisation": {"vertical_ionisation_energy": {"eV": {"ωB97M-V": 11.41, "PBE0-D3(BJ)": 11.24, "r²SCAN-D4": 10.88, "B2GP-PLYP-D3(BJ)": 12.61, "CCSD(T)": 11.53}, "agreement": "They agree on its sign, and span 1.73 eV (15% of ωB97M-V's).", "of_which_eV": {"spin–orbit": 0.0}}, "adiabatic_ionisation_energy": {"eV": {"ωB97M-V": 11.19, "PBE0-D3(BJ)": 11.06, "r²SCAN-D4": 10.72, "B2GP-PLYP-D3(BJ)": 12.33, "CCSD(T)": 11.31}, "agreement": "They agree on its sign, and span 1.61 eV (14% of ωB97M-V's).", "of_which_eV": {"zero-point": -0.06, "spin–orbit": 0.0}}, "the_ion's_relaxation_from_the_neutral's_structure_in_ωB97M-V_eV": -0.16, "the_orbital_that_is_emptied_in_ωB97M-V": {"percent_on": {"O 2p": 56, "Cl 3p": 22, "Mn 3d": 20}, "rms_radius_Å": 1.7, "without_that_electron_it_is_a": "doublet"}}, "attachment": {"vertical_electron_affinity": {"eV": {"ωB97M-V": 3.22, "PBE0-D3(BJ)": 2.9, "r²SCAN-D4": 2.66, "B2GP-PLYP-D3(BJ)": 3.33, "CCSD(T)": 2.92}, "agreement": "They agree on its sign, and span 0.67 eV (21% of ωB97M-V's).", "of_which_eV": {"spin–orbit": 0.0}}, "adiabatic_electron_affinity": {"eV": {"ωB97M-V": 3.62, "PBE0-D3(BJ)": 3.46, "r²SCAN-D4": 3.01, "B2GP-PLYP-D3(BJ)": 1.99, "CCSD(T)": 3.17}, "agreement": "They agree on its sign, and span 1.63 eV (45% of ωB97M-V's).", "of_which_eV": {"zero-point": 0.02, "spin–orbit": 0.0}}, "anion's_vertical_detachment_energy": {"eV": {"ωB97M-V": 3.96, "PBE0-D3(BJ)": 3.75, "r²SCAN-D4": 3.21, "B2GP-PLYP-D3(BJ)": 3.74, "CCSD(T)": 3.96}, "agreement": "They agree on its sign, and span 0.75 eV (19% of ωB97M-V's).", "of_which_eV": {"spin–orbit": 0.0}}, "the_ion's_relaxation_from_the_neutral's_structure_in_ωB97M-V_eV": -0.38, "the_extra_electron's_orbital_in_the_relaxed_anion_in_ωB97M-V": {"percent_on": {"O 2p": 70, "Mn 3d": 28}, "rms_radius_Å": 1.3, "without_that_electron_it_is_a": "triplet"}}, "breaking": {"a_threshold_is": "The least energy that an electron has to bring, for two parts at rest in their lowest forms. An ion can appear later than that, since no barrier or rate of breaking is calculated, and attachment happens only at the molecule's resonances, which aren't calculated either. A negative threshold means that the step gives out energy. To break a bond into neutrals or an ion pair, an electron usually has to excite the molecule first, which can take several eV more than the energy given. Only the breaks that are listed were calculated, and another, such as one within a ligand or the loss of H2 or HX, may need less.", "breaks": [{"parts": [{"species": "MnOCl", "name": "chlorooxomanganese", "spins": {"MnOCl": "quintet", "MnOCl⁺": "sextet", "MnOCl⁻": "sextet"}, "in_ωB97M-V_eV": {"adiabatic ionisation energy, to MnOCl⁺ (rearranged)": 9.89, "adiabatic electron affinity": 2.6}, "notes": ["MnOCl⁺ has 1 new O–Cl contact at a bonding distance (1.70 Å).", "In the search's def2-SVP, the lowest form with the neutral's bonds is a quartet 0.4 eV higher, which may not be a minimum."]}, {"species": "O", "name": "oxygen atom", "spins": {"O": "triplet", "O⁺": "quartet", "O⁻": "doublet"}, "in_ωB97M-V_eV": {"adiabatic ionisation energy": 13.79, "adiabatic electron affinity": 1.47}}], "thresholds": [{"bond dissociation energy at 0 K": "MnO2Cl → MnOCl + O", "eV": {"ωB97M-V": 3.11, "PBE0-D3(BJ)": 3.29, "r²SCAN-D4": 4.69, "B2GP-PLYP-D3(BJ)": 3.98, "CCSD(T)": 4.16}, "agreement": "They agree on its sign, and span 1.58 eV (51% of ωB97M-V's).", "of_which_eV": {"zero-point": -0.13, "spin–orbit": 0.0}}, {"dissociative ionisation": "e⁻ + MnO2Cl → MnOCl⁺ (rearranged) + O + 2 e⁻", "eV": {"ωB97M-V": 13.0, "PBE0-D3(BJ)": 13.25, "r²SCAN-D4": 14.85, "B2GP-PLYP-D3(BJ)": 13.87, "CCSD(T)": 14.13}, "agreement": "They agree on its sign, and span 1.85 eV (14% of ωB97M-V's).", "of_which_eV": {"zero-point": -0.11, "spin–orbit": 0.0}, "dissociation_energy_of_MnO2Cl⁺_into_these_in_ωB97M-V_eV": 1.81}, {"dissociative ionisation": "e⁻ + MnO2Cl → MnOCl + O⁺ + 2 e⁻", "eV": {"ωB97M-V": 16.9, "PBE0-D3(BJ)": 17.12, "r²SCAN-D4": 18.38, "B2GP-PLYP-D3(BJ)": 17.63, "CCSD(T)": 17.66}, "agreement": "They agree on its sign, and span 1.48 eV (9% of ωB97M-V's).", "of_which_eV": {"zero-point": -0.13, "spin–orbit": 0.0}, "dissociation_energy_of_MnO2Cl⁺_into_these_in_ωB97M-V_eV": 5.71}, {"dissociative attachment": "e⁻ + MnO2Cl → MnOCl⁻ + O", "eV": {"ωB97M-V": 0.51, "PBE0-D3(BJ)": 0.71, "r²SCAN-D4": 1.98, "B2GP-PLYP-D3(BJ)": 1.17, "CCSD(T)": 1.41}, "agreement": "They agree on its sign, and span 1.47 eV (288% of ωB97M-V's).", "of_which_eV": {"zero-point": -0.12, "spin–orbit": 0.0}, "dissociation_energy_of_MnO2Cl⁻_into_these_in_ωB97M-V_eV": 4.13}, {"dissociative attachment": "e⁻ + MnO2Cl → MnOCl + O⁻", "eV": {"ωB97M-V": 1.64, "PBE0-D3(BJ)": 1.92, "r²SCAN-D4": 3.2, "B2GP-PLYP-D3(BJ)": 2.61, "CCSD(T)": 2.76}, "agreement": "They agree on its sign, and span 1.56 eV (95% of ωB97M-V's).", "of_which_eV": {"zero-point": -0.13, "spin–orbit": 0.0}, "dissociation_energy_of_MnO2Cl⁻_into_these_in_ωB97M-V_eV": 5.26}, {"ion pair": "e⁻ + MnO2Cl → MnOCl⁺ (rearranged) + O⁻ + e⁻", "eV": {"ωB97M-V": 11.53, "PBE0-D3(BJ)": 11.88, "r²SCAN-D4": 13.36, "B2GP-PLYP-D3(BJ)": 12.49, "CCSD(T)": 12.73}, "agreement": "They agree on its sign, and span 1.83 eV (16% of ωB97M-V's).", "of_which_eV": {"zero-point": -0.11, "spin–orbit": 0.0}}]}, {"parts": [{"species": "MnO2", "name": "manganese dioxide", "spins": {"MnO2": "quartet", "MnO2⁺": "triplet", "MnO2⁻": "quintet"}, "in_ωB97M-V_eV": {"adiabatic ionisation energy": 10.29, "adiabatic electron affinity": 2.54}}, {"species": "Cl", "name": "chlorine atom", "spins": {"Cl": "doublet", "Cl⁺": "triplet", "Cl⁻": "singlet"}, "in_ωB97M-V_eV": {"adiabatic ionisation energy": 12.99, "adiabatic electron affinity": 3.59}}], "thresholds": [{"bond dissociation energy at 0 K": "MnO2Cl → MnO2 + Cl", "eV": {"ωB97M-V": 3.12, "PBE0-D3(BJ)": 3.16, "r²SCAN-D4": 3.54, "B2GP-PLYP-D3(BJ)": 3.65, "CCSD(T)": 3.43}, "agreement": "They agree on its sign, and span 0.53 eV (17% of ωB97M-V's).", "of_which_eV": {"zero-point": -0.07, "spin–orbit": -0.04}}, {"dissociative ionisation": "e⁻ + MnO2Cl → MnO2⁺ + Cl + 2 e⁻", "eV": {"ωB97M-V": 13.41, "PBE0-D3(BJ)": 13.47, "r²SCAN-D4": 13.63, "B2GP-PLYP-D3(BJ)": 15.39, "CCSD(T)": 13.45}, "agreement": "They agree on its sign, and span 1.98 eV (15% of ωB97M-V's).", "of_which_eV": {"zero-point": -0.04, "spin–orbit": -0.04}, "dissociation_energy_of_MnO2Cl⁺_into_these_in_ωB97M-V_eV": 2.22}, {"dissociative ionisation": "e⁻ + MnO2Cl → MnO2 + Cl⁺ + 2 e⁻", "eV": {"ωB97M-V": 16.1, "PBE0-D3(BJ)": 16.13, "r²SCAN-D4": 16.56, "B2GP-PLYP-D3(BJ)": 16.53, "CCSD(T)": 16.33}, "agreement": "They agree on its sign, and span 0.46 eV (3% of ωB97M-V's).", "of_which_eV": {"zero-point": -0.07, "spin–orbit": -0.01}, "dissociation_energy_of_MnO2Cl⁺_into_these_in_ωB97M-V_eV": 4.91}, {"dissociative attachment": "e⁻ + MnO2Cl → MnO2⁻ + Cl", "eV": {"ωB97M-V": 0.58, "PBE0-D3(BJ)": 0.73, "r²SCAN-D4": 1.39, "B2GP-PLYP-D3(BJ)": 1.22, "CCSD(T)": 1.18}, "agreement": "They agree on its sign, and span 0.81 eV (140% of ωB97M-V's).", "of_which_eV": {"zero-point": -0.08, "spin–orbit": -0.04}, "dissociation_energy_of_MnO2Cl⁻_into_these_in_ωB97M-V_eV": 4.2}, {"dissociative attachment": "e⁻ + MnO2Cl → MnO2 + Cl⁻", "eV": {"ωB97M-V": -0.47, "PBE0-D3(BJ)": -0.36, "r²SCAN-D4": -0.03, "B2GP-PLYP-D3(BJ)": 0.14, "CCSD(T)": -0.09}, "agreement": "They disagree on its sign, and span 0.61 eV (130% of ωB97M-V's).", "of_which_eV": {"zero-point": -0.07, "spin–orbit": 0.0}, "dissociation_energy_of_MnO2Cl⁻_into_these_in_ωB97M-V_eV": 3.15}, {"ion pair": "e⁻ + MnO2Cl → MnO2⁺ + Cl⁻ + e⁻", "eV": {"ωB97M-V": 9.82, "PBE0-D3(BJ)": 9.95, "r²SCAN-D4": 10.06, "B2GP-PLYP-D3(BJ)": 11.88, "CCSD(T)": 9.93}, "agreement": "They agree on its sign, and span 2.06 eV (21% of ωB97M-V's).", "of_which_eV": {"zero-point": -0.04, "spin–orbit": 0.0}}]}], "notes": ["In ωB97M-V the lowest dissociative ionisation here is e⁻ + MnO2Cl → MnOCl⁺ (rearranged) + O + 2 e⁻, at 13.00 eV. Another is lower in r²SCAN-D4 and CCSD(T).", "Of the thresholds given, the lowest whose ion keeps its own bonds is e⁻ + MnO2Cl → MnO2⁺ + Cl + 2 e⁻, at 13.41 eV.", "In ωB97M-V the lowest dissociative attachment here is e⁻ + MnO2Cl → MnO2 + Cl⁻, at -0.47 eV. It's the lowest in the other methods too."]}, "structures": [{"species": "MnO2Cl", "spin": "triplet", "⟨S²⟩_in_ωB97M-V": 2.06, "spins_relaxed": ["singlet", "triplet"], "electronic_energies_of_other_low_spins_over_this_one_eV": {"singlet": {"ωB97M-V": 0.3, "PBE0-D3(BJ)": 0.35, "r²SCAN-D4": 0.21, "B2GP-PLYP-D3(BJ)": -0.93, "note": "This is a mixture of spins (⟨S²⟩ is 0.84 in ωB97M-V), so the pure singlet's gap may differ much. It's probably about twice as large."}}, "starts_relaxed": {"by the learned potential": 34, "by DFT": 10}, "in_ωB97X-D3(BJ)": {"parts": [{"part": "Mn", "count": 1, "Hirshfeld_charge_e": 0.59, "Hirshfeld_spin": 1.98}, {"part": "O", "count": 2, "distances_Å": {"Mn–O": 1.54}, "Hirshfeld_charge_e": -0.22, "Hirshfeld_spin": -0.04}, {"part": "Cl", "count": 1, "distances_Å": {"Mn–Cl": 2.114}, "Hirshfeld_charge_e": -0.14, "Hirshfeld_spin": 0.1}], "angles_degrees": {"Cl–Mn–O": [118], "O–Mn–O": [124]}, "zero_point_energy_eV": 0.208, "harmonic_wavenumbers_cm⁻¹": "132 188 320 490 1082 1136", "atoms_Å": "Mn 0.000 0.000 0.000; O 0.397 -1.485 0.102; O -1.382 0.492 -0.468; Cl 1.441 1.451 0.533"}}, {"species": "MnO2Cl⁺", "spin": "doublet", "⟨S²⟩_in_ωB97M-V": 1.59, "spins_relaxed": ["doublet", "quartet"], "starts_relaxed": {"by the learned potential": 24, "by DFT": 16}, "in_ωB97X-D3(BJ)": {"parts": [{"part": "Mn", "count": 1, "Hirshfeld_charge_e": 0.79, "Hirshfeld_spin": 2.16}, {"part": "O", "count": 2, "distances_Å": {"Mn–O": 1.571}, "Hirshfeld_charge_e": 0.02, "Hirshfeld_spin": -0.62}, {"part": "Cl", "count": 1, "distances_Å": {"Mn–Cl": 2.017}, "Hirshfeld_charge_e": 0.17, "Hirshfeld_spin": 0.09}], "angles_degrees": {"Cl–Mn–O": [120], "O–Mn–O": [117]}, "zero_point_energy_eV": 0.147, "harmonic_wavenumbers_cm⁻¹": "61 193 307 498 630 678", "atoms_Å": "Mn 0.000 0.000 0.000; O 0.245 -1.551 -0.068; O -1.482 0.500 -0.142; Cl 1.369 1.185 0.888"}}, {"species": "MnO2Cl⁻", "spin": "quartet", "⟨S²⟩_in_ωB97M-V": 3.83, "spins_relaxed": ["doublet", "quartet"], "electronic_energies_of_other_low_spins_over_this_one_eV": {"doublet": {"ωB97M-V": 0.27, "PBE0-D3(BJ)": 0.41, "r²SCAN-D4": 0.19, "B2GP-PLYP-D3(BJ)": -1.21}}, "starts_relaxed": {"by the learned potential": 40, "by DFT": 16}, "in_ωB97X-D3(BJ)": {"parts": [{"part": "Mn", "count": 1, "Hirshfeld_charge_e": 0.32, "Hirshfeld_spin": 2.78}, {"part": "O", "count": 2, "distances_Å": {"Mn–O": 1.612}, "Hirshfeld_charge_e": -0.48, "Hirshfeld_spin": 0.09}, {"part": "Cl", "count": 1, "distances_Å": {"Mn–Cl": 2.231}, "Hirshfeld_charge_e": -0.36, "Hirshfeld_spin": 0.05}], "angles_degrees": {"Cl–Mn–O": [120], "O–Mn–O": [120]}, "zero_point_energy_eV": 0.184, "harmonic_wavenumbers_cm⁻¹": "166 173 279 401 965 980", "atoms_Å": "Mn 0.000 0.000 0.000; O 0.381 -1.564 0.080; O -1.462 0.455 -0.502; Cl 1.501 1.544 0.587"}}], "notes_on_the_results": {"doubts": ["ωB97M-V is 1.20 eV from CCSD(T) for e⁻ + MnO2Cl → MnOCl⁺ (rearranged) + O⁻ + e⁻ (and over 0.35 eV for the adiabatic electron affinity and 7 more thresholds), so the main value is unsure.", "CCSD(T) is unsure, since its triples move it by 2.38 eV for e⁻ + MnO2Cl → MnOCl + O⁺ + 2 e⁻ (and over 0.6 eV for the adiabatic electron affinity and 9 more thresholds).", "The double hybrid lies 1.82 eV outside the other functionals' range for e⁻ + MnO2Cl → MnO2⁺ + Cl⁻ + e⁻ (and over 0.6 eV for the adiabatic electron affinity, the adiabatic ionisation energy, the vertical ionisation energy and 1 more threshold). Either side may be wrong, as where one determinant describes a species badly.", "The methods disagree on the spin of MnO2Cl: the singlet is lower in B2GP-PLYP-D3(BJ), by up to 0.93 eV. The relaxed MnO2Cl is taken as the triplet in every method.", "In the reference determinant of CCSD(T), MnO2Cl is a mixture of spins (⟨S²⟩ is 2.32, against 2.00 for a pure triplet), which makes CCSD(T) and B2GP-PLYP-D3(BJ) less sure.", "In ωB97M-V, MnO2Cl⁺ is a mixture of spins (⟨S²⟩ is 1.59, against 0.75 for a pure doublet), and no energy is corrected for that.", "The methods disagree on the spin of MnO2Cl⁻: the doublet is lower in B2GP-PLYP-D3(BJ), by up to 1.21 eV. The relaxed MnO2Cl⁻ is taken as the quartet in every method.", "In the reference determinant of B2GP-PLYP-D3(BJ), MnO2Cl⁻ is a mixture of spins (⟨S²⟩ is 4.70, against 3.75 for a pure quartet), which makes B2GP-PLYP-D3(BJ) less sure.", "In ωB97M-V, MnOCl is a mixture of spins (⟨S²⟩ is 6.78, against 6.00 for a pure quintet), and no energy is corrected for that.", "The methods disagree on the spin of MnOCl⁺: the quartet is lower in r²SCAN-D4, by up to 0.55 eV. The relaxed MnOCl⁺ is taken as the sextet in every method.", "In the reference determinant of CCSD(T), MnO2 is a mixture of spins (⟨S²⟩ is 4.20, against 3.75 for a pure quartet), which makes CCSD(T) and B2GP-PLYP-D3(BJ) less sure.", "The methods disagree on the spin of MnO2⁺: the singlet is lower in B2GP-PLYP-D3(BJ), by up to 2.97 eV. The relaxed MnO2⁺ is taken as the triplet in every method.", "In the reference determinant of CCSD(T), MnO2⁺ is a mixture of spins (⟨S²⟩ is 2.47, against 2.00 for a pure triplet), which makes CCSD(T) and B2GP-PLYP-D3(BJ) less sure.", "In B2GP-PLYP-D3(BJ), MnO2⁺ slid away from the electronic state that it started in.", "In ωB97M-V, MnO2Cl⁺ at the neutral's structure is a mixture of spins (⟨S²⟩ is 1.38, against 0.75 for a pure doublet), and no energy is corrected for that.", "In ωB97M-V, MnO2Cl at the anion's structure is a mixture of spins (⟨S²⟩ is 2.35, against 2.00 for a pure triplet), and no energy is corrected for that.", "In B2GP-PLYP-D3(BJ) the vertical affinity is above the adiabatic one, by up to 1.36 eV in electronic energy, which a method's own lowest structures and states couldn't give. These are single points on ωB97X-D3(BJ)'s, so at least one of the two values is poor there."]}, "run_times": ["search over shapes, conformers and spins, with the learned potential OrbMol-v2, 3 runs (3 to 4 atoms): 11 to 18 s each on 4 vCPUs (AMD EPYC).", "ωB97X-D3(BJ) relaxations of a neutral species, with its vibrations, and its single points in four functionals and with spin–orbit coupling, and its ions at that structure, its Hartree–Fock orbitals and its dipole in small fields, in PySCF, 5 runs (1 to 4 atoms): 20 to 762 s each on 4 vCPUs (AMD EPYC, Intel Xeon).", "CCSD(T) in a quadruple-zeta basis, in PySCF, 6 runs (4 atoms): 420 to 530 s each on 16 vCPUs (AMD EPYC).", "search over the ions' shapes, conformers and spins, with the learned potential OrbMol-v2, 3 runs (3 to 4 atoms): 14 to 38 s each on 4 vCPUs (AMD EPYC).", "ωB97X-D3(BJ) relaxations of a cation, with its vibrations, and its single points in four functionals and with spin–orbit coupling, in PySCF, 5 runs (1 to 4 atoms): 7 to 849 s each on 4 vCPUs (AMD EPYC, Intel Xeon).", "ωB97X-D3(BJ) relaxations of an anion, with its vibrations, and its single points in four functionals and with spin–orbit coupling, in PySCF, 5 runs (1 to 4 atoms): 10 to 950 s each on 4 vCPUs (AMD EPYC).", "ωB97X-D3(BJ) relaxations of a cation, with a single point in ωB97M-V, in PySCF (4 atoms): 49 s on 4 vCPUs (AMD EPYC).", "CCSD(T) in a quadruple-zeta basis, in PySCF, 12 runs (3 atoms): 96 to 325 s each on 8 vCPUs (AMD EPYC, Intel Xeon).", "CCSD(T) in a quadruple-zeta basis, in PySCF, 6 runs (1 atoms): 5 to 10 s each on 4 vCPUs (AMD EPYC)."]}